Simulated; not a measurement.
{"subject": "A step of wet etching: the Si–Si bond of SiF₃–Si(OH)₃, attacked in water by peracetic acid, as an oxidant, with 3 further water molecules", "context": "The cluster is a free molecule that stands for one site of silicon, with no lattice to hold it. The etchant is met in mixtures of HF, H₂O₂ and acetic acid. Clusters and etchants are crossed systematically, so this needn't be a workable etch, and one step's rate isn't a film's etch rate.", "cluster_smiles": "O[Si:2](O)(O)[Si:1](F)(F)F", "etchant_smiles": "[OH:3][O:4]C(C)=O", "numbered_atoms": "1 is the centre, 2 leaves it, and 3 or an atom like it attacks, and parts from 4. Protons on N, O, S and halogens are free to move, so the names are of the starting forms.", "total_charge": 0, "method": {"search": "A learned potential (OrbMol-v2), with a correction for the solvent that we fitted to DFT, searched at random for the complexes, intermediates and saddles, with protons passing directly or by way of the other molecules. It kept only paths on which the named etchant breaks the named bond, though a water may bind the centre too, and which leave the cluster's other bonds whole. So an attack by another of the molecules, on another bond or on a capping group may be faster. Most of that search ran on a quicker network that we taught to copy the potential, which then refined the lowest. All structures are closed shells, so no path by way of radicals, or of the solid's own electrons and holes, was searched.", "structures_and_vibrations": "B3LYP-D4 in PySCF, in a C-PCM continuum of water with SMD's radii (but at least 2 Å for metals), then converged the lowest candidates, followed each saddle downhill to both its ends by relaxations in short steps, and gave the vibrations, by differences of its forces. Its basis is def2-SVP on H to F, and def2-TZVP on heavier atoms without the main groups' f functions, with diffuse functions on N, chalcogens and halogens. Every structure, vibration and energy here is from DFT or beyond. ", "energies": "Final energies are single points by PySCF, in the def2-TZVPD basis with density fitting, in SMD's continuum of water at 25 °C, with SMD18's radii for Br and I and at least 2 Å for each metal. Elements past Kr have def2's scalar-relativistic core potentials, and there is no other relativity, no spin–orbit coupling and no counterpoise correction. The second continuum is C-PCM, with 1.2 times the van der Waals radii (1.32 Å for H, and at least 2.4 Å for metals) and no surface tensions. The values in a vacuum are on the same structures. There most ions with two or more negative charges don't bind their last electrons, which only the basis holds in. CCSD(T) is a composite estimate of its basis limit in a vacuum, with ωB97M-V's solvation energy added: Hartree–Fock in quadruple zeta, MP2's correlation extrapolated from triple and quadruple zeta (both by PySCF), and Psi4's DLPNO-CCSD(T) less its local MP2 in triple zeta, with its normal cut-offs, but for a tight one on pairs and looser ones on triples. The bases are jun-cc-pV(n+d)Z for H, B to F and Al to Cl, cc-pwCVnZ for the d block, and aug-cc-pwCVnZ less its highest diffuse shell for the heavier p block, with core potentials from Cu on. The d block's outer cores and the heavier p block's d shells are correlated, and other cores are frozen. On 14 small reactions of ours, the local approximation was 0.014 eV (0.6% of their mean size) from canonical CCSD(T) on average, and at most 0.04 eV (3%), and bound every complex a little too weakly.", "charges_and_bond_orders": "Charges, Wiberg's bond orders (both in intrinsic atomic orbitals) and frontier levels are ωB97M-V's in SMD. Atoms are numbered by their lines in that point's own structure, and angles are in degrees.", "free_energies": "A free energy adds to each method's energy the zero-point and thermal terms of a rigid rotor and harmonic oscillator, with Grimme's free-rotor entropy for soft modes, at 1 mol/L. Each state is the lowest arrangement that was found for it, with no symmetry number or entropy of conformers, so values are for one bond. Changes of conformer and of hydrogen bonds, the moves of protons away from an intermediate's centre or within the reactants' and products' complexes, and a metal's uptake of water are all taken to be fast.", "barriers_and_rates": "The barrier is the largest rise in free energy along the path, from the separate reactants, their complex, or any intermediate that is reached before that rise's top. B3LYP-D4, with estimated thermal terms, judges which minima off the path are so reached. But where such a minimum seemed deep enough to raise the barrier, and its way in lay within about 30 kJ/mol of that top, ωB97M-V at 25 °C settles it for all methods. Every method's barrier is along the path that is lowest by ωB97M-V, which needn't be its own lowest. Rates are Eyring's, with no tunnelling or recrossing. The continuum is that of pure water at 25 °C at every temperature, which is a rough stand-in for a hot or concentrated bath, and its own entropy is counted in the energy. Bringing molecules together costs a gas's entropy here, so a barrier from the separate reactants probably grows too fast with temperature, by roughly 15 kJ/mol in 100 K, and these rates give no reliable activation energy."}, "known_errors": "These calculations missed their check against measurements, in every method. On 31 measured rates of molecules in water, ωB97M-V's barriers are 13 kJ/mol (17%) off on average, which is over a hundredfold in rate. It orders 49 of 53 clearly different pairs of molecules' rates rightly, but its differences are about as far off as the measured ones are large. Against 19 etch rates of Si, Ge and their compounds, each taken as one site's barrier, it's 27 kJ/mol (30%) off, and orders only 16 of 21 clear pairs rightly, so it doesn't predict selectivities. Its 22 activation energies are 30 kJ/mol (51%) too low on average. No molecule tested an oxidation, fluoride's attack on Si, or any bond of Si or Ge but Si–O, and nothing tested HfO₂, ZrO₂, a low-k film or any III–V compound but AlN. For Si–Si and Si–H bonds, ωB97M-V's barriers are 4 kJ/mol (5%) off on average against five etch rates of silicon, in baths with no oxidant. In our oxidations by peroxides, ωB97M-V is on average 14 kJ/mol (about 12% of the barrier) above CCSD(T) at 100 highest saddles whose O–O is over 1.7 Å, by up to 49, but on average level with it at 292 shorter ones. So a barrier with a long O–O is probably too high, and its choice between two mechanisms with unlike O–O lengths is unreliable. The products' complex is the lowest oxidised form that was found, which may lie further steps beyond the last saddle. In our own tests, three new searches in place of the one, with an earlier and less thorough way of following them up, moved 102 barriers by 4 kJ/mol (6%) on average, 13 of them by over 10, and by at most 26. Converging and vibrating the structures again in a triple-zeta basis on every atom moved 21 smaller cases' barriers by 1.2 kJ/mol (1.4%) on average, and by at most 4. The forces leave out the grid's response. Adding it, on a finer grid, moved 34 structures' free energies by 0.3 kJ/mol on average (0.4% of a typical barrier), and by at most 3.", "separate_reactants": {"about": "The zero of every level is the cluster alone at 1 mol/L, and the etchant together with its waters at 1 mol/L, each in the continuum.", "cluster": {"centre": "Si5", "centre's_charge": 1.6, "centre's_neighbours": [{"atoms": "Si5–Si2", "group": "Si(O)(O)(O), which leaves", "length_ang": 2.335, "bond_order": 0.81, "charge": 1.54}, {"atoms": "Si5–F6", "group": "F", "length_ang": 1.603, "bond_order": 0.64, "charge": -0.58, "hydrogen_bonds_accepted": 0, "angle_from_the_leaving_atom": 114}, {"atoms": "Si5–F7", "group": "F", "length_ang": 1.602, "bond_order": 0.64, "charge": -0.58, "hydrogen_bonds_accepted": 0, "angle_from_the_leaving_atom": 113}, {"atoms": "Si5–F8", "group": "F", "length_ang": 1.603, "bond_order": 0.64, "charge": -0.58, "hydrogen_bonds_accepted": 0, "angle_from_the_leaving_atom": 114}], "highest_filled_eV": -11.007, "lowest_empty_eV": 0.698}, "etchant_with_its_waters": {"molecules": "C₂H₄O₃ + 3 H₂O", "highest_filled_eV": -11.032}}, "mechanism": "oxidation in several steps", "lowest_path_found": [{"point": "the reactants' complex", "molecules": "Si₂H₃O₃F₃ + C₂H₄O₃ + 3 H₂O", "free_energy_at_25_C_kJ_per_mol": {"ωB97M-V": 9.0, "PBE0-D3(BJ)": 10.0, "r²SCAN-D4": 3.9, "LC-ωPBE-D3(BJ)": 13.4, "ωB97M-V in C-PCM": 9.4}, "energy_without_thermal_terms_by_ωB97M-V_kJ_per_mol": -53.5, "centre": "Si5", "centre's_charge": 1.58, "centre's_neighbours": [{"atoms": "Si5–Si2", "group": "Si(O)(O)(O), which leaves", "length_ang": 2.339, "bond_order": 0.81, "charge": 1.51}, {"atoms": "Si5–F6", "group": "F", "length_ang": 1.612, "bond_order": 0.63, "charge": -0.58, "hydrogen_bonds_accepted": 0, "angle_from_the_leaving_atom": 111}, {"atoms": "Si5–F7", "group": "F", "length_ang": 1.605, "bond_order": 0.64, "charge": -0.58, "hydrogen_bonds_accepted": 0, "angle_from_the_leaving_atom": 116}, {"atoms": "Si5–F8", "group": "F", "length_ang": 1.605, "bond_order": 0.64, "charge": -0.58, "hydrogen_bonds_accepted": 0, "angle_from_the_leaving_atom": 116}]}, {"point": "saddle 1", "what": "Between the two ends of its descents, Si5–O9 forms and H20 moves from O9 to O14.", "unstable_mode_per_cm": "441i", "that_mode_mostly_changes": ["O9–H20", "O14–H20"], "free_energy_at_25_C_kJ_per_mol": {"ωB97M-V": 26.2, "PBE0-D3(BJ)": 22.8, "r²SCAN-D4": 13.8, "LC-ωPBE-D3(BJ)": 27.4, "ωB97M-V in C-PCM": 33.7}, "energy_without_thermal_terms_by_ωB97M-V_kJ_per_mol": -34.4, "centre": "Si5", "centre's_charge": 1.54, "centre's_neighbours": [{"atoms": "Si5–Si2", "group": "Si(O)(O)(O), which leaves", "length_ang": 2.345, "bond_order": 0.8, "charge": 1.51}, {"atoms": "Si5–F6", "group": "F", "length_ang": 1.645, "bond_order": 0.57, "charge": -0.61, "hydrogen_bonds_accepted": 0, "angle_from_the_leaving_atom": 100}, {"atoms": "Si5–F7", "group": "F", "length_ang": 1.615, "bond_order": 0.62, "charge": -0.58, "hydrogen_bonds_accepted": 0, "angle_from_the_leaving_atom": 121}, {"atoms": "Si5–F8", "group": "F", "length_ang": 1.613, "bond_order": 0.62, "charge": -0.58, "hydrogen_bonds_accepted": 0, "angle_from_the_leaving_atom": 122}, {"atoms": "Si5–O9", "group": "O(O)", "length_ang": 2.264, "bond_order": 0.22, "charge": -0.45, "hydrogen_bonds_accepted": 1, "angle_from_the_leaving_atom": 81}], "other_changing_bonds": [{"atoms": "O9–H20", "length_ang": 1.23, "bond_order": 0.4}, {"atoms": "O14–H20", "length_ang": 1.184, "bond_order": 0.44}]}, {"point": "intermediate 1", "what": "an adduct", "molecules": "Si₂C₂H₆O₆F₃⁻ + H₃O⁺ + 2 H₂O", "free_energy_at_25_C_kJ_per_mol": {"ωB97M-V": 12.3, "PBE0-D3(BJ)": 8.2, "r²SCAN-D4": -3.6, "LC-ωPBE-D3(BJ)": 15.7, "ωB97M-V in C-PCM": 20.1}, "energy_without_thermal_terms_by_ωB97M-V_kJ_per_mol": -56.8, "centre": "Si5", "centre's_charge": 1.57, "centre's_neighbours": [{"atoms": "Si5–Si2", "group": "Si(O)(O)(O), which leaves", "length_ang": 2.367, "bond_order": 0.77, "charge": 1.46}, {"atoms": "Si5–F6", "group": "F", "length_ang": 1.698, "bond_order": 0.5, "charge": -0.64, "hydrogen_bonds_accepted": 0, "angle_from_the_leaving_atom": 90}, {"atoms": "Si5–F7", "group": "F", "length_ang": 1.637, "bond_order": 0.59, "charge": -0.6, "hydrogen_bonds_accepted": 0, "angle_from_the_leaving_atom": 125}, {"atoms": "Si5–F8", "group": "F", "length_ang": 1.636, "bond_order": 0.59, "charge": -0.6, "hydrogen_bonds_accepted": 0, "angle_from_the_leaving_atom": 125}, {"atoms": "Si5–O9", "group": "O(O)", "length_ang": 1.809, "bond_order": 0.49, "charge": -0.53, "hydrogen_bonds_accepted": 1, "angle_from_the_leaving_atom": 84}]}, {"point": "saddle 2", "what": "Between the two ends of its descents, Si2–O9 forms, Si5–Si2 breaks, O9–O10 breaks and H24 moves from O14 to O13.", "unstable_mode_per_cm": "434i", "that_mode_mostly_changes": ["O9–O10", "Si2–O9"], "free_energy_at_25_C_kJ_per_mol": {"ωB97M-V": 35.2, "PBE0-D3(BJ)": 22.2, "r²SCAN-D4": -12.9, "LC-ωPBE-D3(BJ)": 53.8, "ωB97M-V in C-PCM": 44.5}, "energy_without_thermal_terms_by_ωB97M-V_kJ_per_mol": -32.4, "centre": "Si5", "centre's_charge": 1.67, "centre's_neighbours": [{"atoms": "Si5–Si2", "group": "Si(O)(O)(O), which leaves", "length_ang": 2.453, "bond_order": 0.61, "charge": 1.47}, {"atoms": "Si5–F6", "group": "F", "length_ang": 1.672, "bond_order": 0.52, "charge": -0.61, "hydrogen_bonds_accepted": 0, "angle_from_the_leaving_atom": 91}, {"atoms": "Si5–F7", "group": "F", "length_ang": 1.628, "bond_order": 0.6, "charge": -0.6, "hydrogen_bonds_accepted": 0, "angle_from_the_leaving_atom": 115}, {"atoms": "Si5–F8", "group": "F", "length_ang": 1.634, "bond_order": 0.59, "charge": -0.6, "hydrogen_bonds_accepted": 0, "angle_from_the_leaving_atom": 139}, {"atoms": "Si5–O9", "group": "O(O)", "length_ang": 1.711, "bond_order": 0.64, "charge": -0.57, "hydrogen_bonds_accepted": 0, "angle_from_the_leaving_atom": 70}], "other_changing_bonds": [{"atoms": "Si2–O9", "length_ang": 2.471, "bond_order": 0.18}, {"atoms": "O9–O10", "length_ang": 1.625, "bond_order": 0.71}, {"atoms": "O13–H24", "length_ang": 1.557, "bond_order": 0.16}]}, {"point": "the products' complex", "molecules": "Si₂H₃O₄F₃ + C₂H₄O₂ + 3 H₂O", "free_energy_at_25_C_kJ_per_mol": {"ωB97M-V": -575.7, "PBE0-D3(BJ)": -556.4, "r²SCAN-D4": -569.9, "LC-ωPBE-D3(BJ)": -566.1, "ωB97M-V in C-PCM": -570.2}, "energy_without_thermal_terms_by_ωB97M-V_kJ_per_mol": -645.1, "centre": "Si5", "centre's_charge": 2.14, "centre's_neighbours": [{"atoms": "Si5–Si2", "group": "Si(O)(O)(O)(O), which leaves", "length_ang": 3.143, "bond_order": 0, "charge": 1.96}, {"atoms": "Si5–F6", "group": "F", "length_ang": 1.583, "bond_order": 0.67, "charge": -0.56, "hydrogen_bonds_accepted": 0}, {"atoms": "Si5–F7", "group": "F", "length_ang": 1.586, "bond_order": 0.66, "charge": -0.57, "hydrogen_bonds_accepted": 0}, {"atoms": "Si5–F8", "group": "F", "length_ang": 1.585, "bond_order": 0.66, "charge": -0.56, "hydrogen_bonds_accepted": 0}, {"atoms": "Si5–O9", "group": "O(Si)", "length_ang": 1.577, "bond_order": 0.81, "charge": -1.02, "hydrogen_bonds_accepted": 0}]}], "barrier": {"at_25_C_kJ_per_mol": {"ωB97M-V": 35.2, "PBE0-D3(BJ)": 22.8, "r²SCAN-D4": 13.8, "LC-ωPBE-D3(BJ)": 53.8, "ωB97M-V in C-PCM": 44.5}, "range_over_the_methods_kJ_per_mol": 40.0, "that_range_as_percent_of_ωB97M-V's_barrier": 114, "by_ωB97M-V_it_runs": "from the separate reactants to saddle 2", "its_parts_by_ωB97M-V_kJ_per_mol": {"energy_in_a_vacuum": -18.6, "the_continuum": -13.8, "zero_point_energy": 7.3, "thermal_enthalpy": -3.2, "minus_T_times_entropy": 63.5}, "the_same_rise_by_the_structures'_B3LYP-D4_kJ_per_mol": 10.4}, "rates": [{"celsius": 25, "barrier_by_ωB97M-V_kJ_per_mol": 35.2, "log10_of_the_rate_per_second_with_1_mol_per_L_of_etchant": {"ωB97M-V": 6.6, "PBE0-D3(BJ)": 8.8, "r²SCAN-D4": 10.4, "LC-ωPBE-D3(BJ)": 3.4, "ωB97M-V in C-PCM": 5.0}, "log10_of_the_dilute_rate_constant_from_the_separate_reactants_by_ωB97M-V_L_per_mol_s": 6.6}, {"celsius": 80, "barrier_by_ωB97M-V_kJ_per_mol": 47.0, "log10_of_the_rate_per_second_with_1_mol_per_L_of_etchant": {"ωB97M-V": 5.9, "PBE0-D3(BJ)": 7.8, "r²SCAN-D4": 9.1, "LC-ωPBE-D3(BJ)": 3.1, "ωB97M-V in C-PCM": 4.5}}], "net_reaction": {"about": "That bond's reaction with the neutral reagent, between separate molecules in the continuum with no explicit water, each at 1 mol/L but for water, which is pure. The path's own products may differ from these, as by taking up water. Against eight measured equilibria, ωB97M-V's net reactions are 28 kJ/mol (109%) too favourable for the four in which HF replaces a borate's OH, and 6 (47%) off on average for the rest.", "smiles": "CC(=O)OO + O[Si](O)(O)[Si](F)(F)F >> CC(=O)O + O[Si](O)(O)O[Si](F)(F)F", "free_energy_at_25_C_kJ_per_mol": {"ωB97M-V": -583.7, "PBE0-D3(BJ)": -558.8, "r²SCAN-D4": -569.5, "LC-ωPBE-D3(BJ)": -573.3, "CCSD(T)": -596.4, "ωB97M-V in C-PCM": -584.3}, "energy_without_thermal_terms_by_ωB97M-V_kJ_per_mol": -592.0}, "starts_in_the_search": 7259, "series": ["SiF₃ bound to a substituted Si, in which what changes is the group that leaves", "SiF₃–Si(OH)₃ with each etchant"], "structures_ang": {"the separate cluster": ["O 1.363 -0.586 1.087", "Si 0.091 0.315 0.614", "O -1.207 0.254 1.600", "O 0.373 1.918 0.498", "Si -0.400 -0.591 -1.482", "F 0.739 -0.324 -2.577", "F -1.744 0.005 -2.119", "F -0.609 -2.180 -1.470", "H 1.799 -0.452 1.944", "H -1.542 -0.602 1.909", "H 1.137 2.242 -0.004"], "the reactants' complex": ["O 1.563 -3.253 -0.386", "Si 0.547 -1.964 -0.351", "O 0.076 -1.507 -1.836", "O 1.402 -0.853 0.486", "Si -1.413 -2.543 0.787", "F -1.401 -4.095 1.223", "F -2.776 -2.409 -0.050", "F -1.667 -1.775 2.172", "O -1.430 0.255 0.131", "O -1.878 1.114 1.180", "C -0.905 1.435 2.058", "C -1.449 2.270 3.173", "O 0.250 1.071 1.945", "O -0.864 1.952 -1.728", "O 3.198 0.726 -1.008", "O 1.247 0.656 -2.873", "H 1.379 -3.986 -0.994", "H 0.515 -0.741 -2.301", "H 0.910 -0.120 0.941", "H -1.231 0.916 -0.626", "H -0.767 3.115 3.343", "H -2.464 2.629 2.963", "H -1.460 1.649 4.083", "H -0.109 1.564 -2.236", "H -1.580 2.063 -2.372", "H 4.015 0.246 -1.213", "H 2.696 0.134 -0.406", "H 2.060 0.743 -2.308", "H 1.537 0.706 -3.797"], "saddle 1": ["O 0.689 -1.735 -2.130", "Si 0.768 -1.953 -0.515", "O 1.778 -0.892 0.219", "O 1.456 -3.425 -0.264", "Si -1.384 -1.872 0.413", "F -1.760 -3.474 0.437", "F -2.645 -1.382 -0.471", "F -1.642 -1.576 1.978", "O -0.902 0.341 0.400", "O -1.194 1.144 1.540", "C -0.181 1.197 2.421", "C -0.558 1.998 3.628", "O 0.891 0.643 2.249", "O -0.162 1.780 -1.388", "O -0.916 0.112 -3.353", "O 2.442 1.344 -1.331", "H 0.107 -1.057 -2.552", "H 1.395 -0.316 0.933", "H 1.098 -4.189 -0.742", "H -0.538 1.108 -0.489", "H -0.724 1.294 4.459", "H 0.283 2.653 3.895", "H -1.470 2.584 3.463", "H 0.843 1.707 -1.386", "H -0.464 1.286 -2.197", "H -0.700 0.296 -4.281", "H -1.861 -0.116 -3.346", "H 2.389 0.527 -0.785", "H 2.963 1.970 -0.805"], "intermediate 1": ["O -1.527 -1.334 -1.746", "Si -0.596 -2.353 -0.795", "O -1.282 -3.839 -0.967", "O 0.878 -2.385 -1.504", "Si -0.564 -1.699 1.479", "F -1.143 -3.231 1.928", "F 0.720 -1.839 2.486", "F -1.792 -0.945 2.253", "O 0.051 -0.130 0.821", "O 0.280 0.882 1.841", "C -0.303 2.049 1.559", "C -0.097 3.040 2.663", "O -0.930 2.275 0.534", "O 1.393 1.434 -2.680", "O -0.980 1.216 -1.847", "O 2.331 -0.206 -0.744", "H -2.492 -1.435 -1.705", "H -1.363 -4.381 -0.167", "H 1.519 -1.661 -1.300", "H -1.208 0.231 -1.830", "H 0.578 2.660 3.438", "H 0.299 3.970 2.229", "H -1.082 3.260 3.104", "H 1.521 1.025 -3.551", "H 1.882 0.858 -2.038", "H -0.954 1.533 -0.888", "H -0.011 1.309 -2.229", "H 3.200 -0.245 -0.317", "H 1.671 -0.057 -0.029"], "saddle 2": ["O 1.064 0.207 -2.094", "Si 0.291 -1.258 -1.859", "O -0.720 -1.596 -3.114", "O 1.409 -2.452 -1.994", "Si -0.876 -1.344 0.297", "F 0.035 -2.660 0.778", "F -2.302 -2.129 0.276", "F -0.780 -0.645 1.771", "O -1.314 0.082 -0.542", "O -2.532 0.972 0.063", "C -2.140 2.076 0.651", "C -3.297 2.846 1.235", "O -0.977 2.464 0.751", "O 1.364 1.759 -0.044", "O 2.821 -2.305 0.374", "O 2.464 0.158 1.588", "H 1.787 0.238 -2.743", "H -1.504 -1.037 -3.220", "H 2.054 -2.496 -1.249", "H 1.802 1.120 0.651", "H -4.266 2.453 0.907", "H -3.224 2.774 2.332", "H -3.194 3.904 0.951", "H 0.415 1.966 0.260", "H 1.278 1.218 -0.895", "H 3.680 -2.728 0.532", "H 2.173 -2.833 0.873", "H 2.629 -0.711 1.144", "H 1.860 -0.043 2.320"], "the products' complex": ["O 1.651 0.140 -1.176", "Si 0.305 -0.753 -1.444", "O -0.696 0.049 -2.425", "O 0.611 -2.200 -2.098", "Si -0.404 -0.990 1.608", "F -1.852 -0.774 2.211", "F 0.108 -2.385 2.163", "F 0.547 0.109 2.240", "O -0.425 -0.961 0.032", "O -2.341 1.845 -1.237", "C -2.468 1.954 -0.016", "C -3.789 1.865 0.689", "O -1.445 2.156 0.791", "O 0.875 2.629 -0.290", "O 2.307 -3.518 -0.495", "O 3.368 -1.120 0.487", "H 2.345 -0.242 -0.575", "H -1.245 0.775 -2.041", "H 1.227 -2.784 -1.573", "H -0.571 2.309 0.292", "H -4.595 1.660 -0.025", "H -3.741 1.070 1.448", "H -3.984 2.811 1.217", "H 0.817 3.227 -1.051", "H 1.259 1.793 -0.645", "H 1.838 -4.003 0.202", "H 2.743 -2.765 -0.036", "H 4.318 -1.000 0.325", "H 3.240 -0.897 1.424"]}, "run_times": ["search by a learned potential (OrbMol-v2) plus a model of solvation (29 atoms): 849 s on 32 vCPUs (AMD EPYC).", "convergence of saddles, with the descents to their ends, by B3LYP-D4 in C-PCM water, in PySCF, 2 runs (29 atoms): 1,068 to 1,613 s each on 16 vCPUs (AMD EPYC).", "relaxation of the lowest candidates by B3LYP-D4 in C-PCM water, in PySCF, 3 runs (29 atoms): 473 to 846 s each on 16 vCPUs (Intel Xeon).", "vibrations by B3LYP-D4 in C-PCM water, in PySCF, 5 runs (29 atoms): 677 to 1,098 s each on 32 vCPUs (AMD EPYC).", "search by a learned potential (OrbMol-v2) plus a model of solvation, 3 runs (11 to 18 atoms): 83 to 634 s each on 16 vCPUs (AMD EPYC, Intel Xeon).", "relaxation of the lowest candidates by B3LYP-D4 in C-PCM water, in PySCF, 5 runs (8 to 18 atoms): 30 to 435 s each on 4 vCPUs (AMD EPYC).", "vibrations by B3LYP-D4 in C-PCM water, in PySCF, 3 runs (8 to 11 atoms): 50 to 321 s each on 4 vCPUs (AMD EPYC, Intel Xeon).", "vibrations by B3LYP-D4 in C-PCM water, in PySCF, 2 runs (12 to 18 atoms): 113 to 214 s each on 16 vCPUs (AMD EPYC).", "search by a learned potential (OrbMol-v2) plus a model of solvation, 2 runs (8 to 9 atoms): 22 to 279 s each on 4 vCPUs (AMD EPYC).", "def2-TZVPD single points in PySCF, in four functionals in SMD water, and in ωB97M-V also in C-PCM and a vacuum, 5 runs (29 atoms): 813 to 1,213 s each on 8 vCPUs (AMD EPYC, Intel Xeon).", "def2-TZVPD single points in PySCF, in four functionals in SMD water, and in ωB97M-V also in C-PCM and a vacuum, 5 runs (8 to 18 atoms): 44 to 325 s each on 4 vCPUs (AMD EPYC)."]}